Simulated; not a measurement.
{"material": "amorphous Hf₀.₆Y₀.₄O₁.₈ on 4H-SiC", "family": "amorphous insulators on GaN and silicon carbide", "design": {"channel": "4H-SiC", "host": "Hf", "guest": "Y", "share": 0.4, "nitrogen": 0}, "what": "one periodic stack of amorphous Hf₀.₆Y₀.₄O₁.₈ and 4H-SiC(0001), with two interfaces", "formula": "Hf21Y14C120H24O75Si120", "method": "Quenched from the melt with the learned potential PET-MAD, and partly relaxed in r²SCAN with the channel's inner planes held. The barriers use this stack's line-up, HSE06 edges for the channel, and dielectric-dependent PBE0 edges for the vibrating glass. The channel is two mirrored halves, whose backs are capped with hydrogen and face each other across a gap.", "check_against_measurements": {"summary": "Barriers for holes were compared with 18 photoemission values from three groups, mostly of simple oxides on GaN. A change of insulator within one group's values was 0.63 eV off, against 1.03 eV for predicting no change, but among the metal oxides alone it was hardly better than predicting no change. Barriers for electrons failed the same check (1.6 eV off, no better than no change), and oxynitrides, the interface's own dipole and the other properties are unchecked.", "properties": {"barrier for holes": {"bar": "missed, with an error in a change of 0.63 eV, where 0.5 was allowed and predicting no change gives 1.03", "least_change_taken_as_resolved": "0.65 eV"}}, "failed": {"barrier for electrons": "an error in a change of 1.63 eV, against a bar of 0.50 and 1.60 for predicting no change"}}, "known_limit": "Against 12 measured cases on GaN and SiC, ten of this method's conduction edges were within about 0.8 eV, as often high as low. MgO's was about 3 eV too low, and that of an oxide of Al and Ti 1.5 eV too high. So a change in the barrier for electrons between insulators was no better than predicting none.", "caveats": ["By our own rule, a cell is partly crystallised if its cations' strongest Bragg peak is over half a perfect crystal's. Glassy ones have 0.15 to 0.4 of it, and some lie between.", "The hybrid's gaps of these glasses can miss those of real films by about 2 eV either way. Silica's is 9.9 eV against a measured 8.9 (Afanas'ev and Stesmans, 2000), and MgO's barriers on GaN are 2.3 eV for holes and 0.1 for electrons, against a measured 1.2 and 2.8 (Supardan and colleagues, 2019)."], "against_photoemission": "This very pair wasn't compared. In the check's HfO₂ on 4H-SiC, the insulator's conduction edge over the channel's valence edge is 0.23 eV above one group's measured value, and the barrier for holes is 0.57 eV above one group's measured value. This design may miss by another amount.", "quench_ps": 13.8, "partly_crystallised": false, "strongest_bragg_peak_of_the_cations": 0.405, "barriers_ev": {"electrons": 0.372, "holes": 2.708}, "r2scan_gap_at_one_k_point_ev": 2.703, "largest_force_left_ev_angstrom": 0.371, "structure_from_learned_potential": {"lattice_angstrom": [[9.228, 5.328, 0.0], [-9.228, 5.328, 0.0], [0.0, 0.0, 44.508]], "sites_fractional": [["Si", 0.9974, 0.4997, 0.615], ["Si", 0.1683, 0.8352, 0.6163], ["Si", 0.0004, 0.9994, 0.616], ["Si", 0.1566, 0.3252, 0.6165], ["Si", 0.3317, 0.6691, 0.6148], ["Si", 0.3306, 0.1656, 0.6167], ["Si", 0.4959, 0.5007, 0.6177], ["Si", 0.6675, 0.84, 0.617], ["Si", 0.5029, 0.0065, 0.6162], ["Si", 0.6647, 0.3369, 0.6162], ["Si", 0.8343, 0.6655, 0.6173], ["Si", 0.8303, 0.1696, 0.6158], ["C", 0.1649, 0.668, 0.6014], ["C", 0.3334, 0.0009, 0.602], ["C", 0.1646, 0.165, 0.6016], ["C", 0.3278, 0.4972, 0.6029], ["C", 0.5005, 0.8364, 0.6019], ["C", 0.4964, 0.3347, 0.6027], ["C", 0.6663, 0.6686, 0.6038], ["C", 0.8346, 0.0033, 0.6023], ["C", 0.6668, 0.1707, 0.6014], ["C", 0.832, 0.5014, 0.6013], ["C", 0.9997, 0.8329, 0.6025], ["C", 0.9968, 0.333, 0.6015], ["Si", 0.1663, 0.6672, 0.5591], ["Si", 0.3333, 0.0001, 0.5595], ["Si", 0.1664, 0.1664, 0.5593], ["Si", 0.3323, 0.499, 0.5598], ["Si", 0.5004, 0.834, 0.5594], ["Si", 0.4992, 0.3337, 0.5598], ["Si", 0.6666, 0.6668, 0.5602], ["Si", 0.8335, 0.0006, 0.5595], ["Si", 0.6668, 0.1674, 0.5592], ["Si", 0.8329, 0.5003, 0.5592], ["Si", 0.9999, 0.8331, 0.5596], ["Si", 0.9993, 0.3331, 0.5591], ["C", 0.1667, 0.5, 0.5451], ["C", 0.3333, 0.8333, 0.5451], ["C", 0.1667, 1.0, 0.5451], ["C", 0.3333, 0.3333, 0.5451], ["C", 0.5, 0.6667, 0.5451], ["C", 0.5, 0.1667, 0.5451], ["C", 0.6667, 0.5, 0.5451], ["C", 0.8333, 0.8333, 0.5451], ["C", 0.6667, 1.0, 0.5451], ["C", 0.8333, 0.3333, 0.5451], ["C", 0.0, 0.6667, 0.5451], ["C", 0.0, 0.1667, 0.5451], ["Si", 0.1667, 0.5, 0.5026], ["Si", 0.3333, 0.8333, 0.5026], ["Si", 0.1667, 1.0, 0.5026], ["Si", 0.3333, 0.3333, 0.5026], ["Si", 0.5, 0.6667, 0.5026], ["Si", 0.5, 0.1667, 0.5026], ["Si", 0.6667, 0.5, 0.5026], ["Si", 0.8333, 0.8333, 0.5026], ["Si", 0.6667, 1.0, 0.5026], ["Si", 0.8333, 0.3333, 0.5026], ["Si", 0.0, 0.6667, 0.5026], ["Si", 0.0, 0.1667, 0.5026], ["C", 0.1667, 0.6667, 0.4884], ["C", 0.3333, 0.0, 0.4884], ["C", 0.1667, 0.1667, 0.4884], ["C", 0.3333, 0.5, 0.4884], ["C", 0.5, 0.8333, 0.4884], ["C", 0.5, 0.3333, 0.4884], ["C", 0.6667, 0.6667, 0.4884], ["C", 0.8333, 0.0, 0.4884], ["C", 0.6667, 0.1667, 0.4884], ["C", 0.8333, 0.5, 0.4884], ["C", 0.0, 0.8333, 0.4884], ["C", 0.0, 0.3333, 0.4884], ["Si", 0.1667, 0.6667, 0.446], ["Si", 0.3333, 0.0, 0.446], ["Si", 0.1667, 0.1667, 0.446], ["Si", 0.3333, 0.5, 0.446], ["Si", 0.5, 0.8333, 0.446], ["Si", 0.5, 0.3333, 0.446], ["Si", 0.6667, 0.6667, 0.446], ["Si", 0.8333, 0.0, 0.446], ["Si", 0.6667, 0.1667, 0.446], ["Si", 0.8333, 0.5, 0.446], ["Si", 0.0, 0.8333, 0.446], ["Si", 0.0, 0.3333, 0.446], ["C", 1.0, 0.5, 0.432], ["C", 0.1667, 0.8333, 0.432], ["C", 0.0, 0.0, 0.432], ["C", 0.1667, 0.3333, 0.432], ["C", 0.3333, 0.6667, 0.432], ["C", 0.3333, 0.1667, 0.432], ["C", 0.5, 0.5, 0.432], ["C", 0.6667, 0.8333, 0.432], ["C", 0.5, 1.0, 0.432], ["C", 0.6667, 0.3333, 0.432], ["C", 0.8333, 0.6667, 0.432], ["C", 0.8333, 0.1667, 0.432], ["Si", 1.0, 0.5, 0.3894], ["Si", 0.1667, 0.8333, 0.3894], ["Si", 0.0, 0.0, 0.3894], ["Si", 0.1667, 0.3333, 0.3894], ["Si", 0.3333, 0.6667, 0.3894], ["Si", 0.3333, 0.1667, 0.3894], ["Si", 0.5, 0.5, 0.3894], ["Si", 0.6667, 0.8333, 0.3894], ["Si", 0.5, 1.0, 0.3894], ["Si", 0.6667, 0.3333, 0.3894], ["Si", 0.8333, 0.6667, 0.3894], ["Si", 0.8333, 0.1667, 0.3894], ["C", 0.1667, 0.6667, 0.3753], ["C", 0.3333, 0.0, 0.3753], ["C", 0.1667, 0.1667, 0.3753], ["C", 0.3333, 0.5, 0.3753], ["C", 0.5, 0.8333, 0.3753], ["C", 0.5, 0.3333, 0.3753], ["C", 0.6667, 0.6667, 0.3753], ["C", 0.8333, 0.0, 0.3753], ["C", 0.6667, 0.1667, 0.3753], ["C", 0.8333, 0.5, 0.3753], ["C", 0.0, 0.8333, 0.3753], ["C", 0.0, 0.3333, 0.3753], ["H", 0.1667, 0.6667, 0.3512], ["H", 0.3333, 0.0, 0.3512], ["H", 0.1667, 0.1667, 0.3512], ["H", 0.3333, 0.5, 0.3512], ["H", 0.5, 0.8333, 0.3512], ["H", 0.5, 0.3333, 0.3512], ["H", 0.6667, 0.6667, 0.3512], ["H", 0.8333, 0.0, 0.3512], ["H", 0.6667, 0.1667, 0.3512], ["H", 0.8333, 0.5, 0.3512], ["H", 0.0, 0.8333, 0.3512], ["H", 0.0, 0.3333, 0.3512], ["Si", 0.0053, 0.5033, 0.9998], ["Si", 0.1711, 0.8361, 0.9991], ["Si", 0.0064, 0.0038, 0.0003], ["Si", 0.1713, 0.3367, 0.9992], ["Si", 0.3386, 0.6684, 0.001], ["Si", 0.3346, 0.1641, 0.0006], ["Si", 0.504, 0.5006, 0.9995], ["Si", 0.6674, 0.8332, 0.9991], ["Si", 0.5013, 0.9978, 0.9981], ["Si", 0.6659, 0.3355, 0.9993], ["Si", 0.8435, 0.6725, 0.9999], ["Si", 0.8348, 0.1753, 0.9996], ["C", 0.1708, 0.6691, 0.0136], ["C", 0.3373, 0.999, 0.0139], ["C", 0.1694, 0.1703, 0.0142], ["C", 0.3372, 0.5013, 0.014], ["C", 0.5039, 0.8344, 0.0141], ["C", 0.5005, 0.3342, 0.0142], ["C", 0.6713, 0.6689, 0.0131], ["C", 0.835, 0.0031, 0.0121], ["C", 0.6656, 0.1671, 0.0133], ["C", 0.8372, 0.5017, 0.0135], ["C", 0.0065, 0.8383, 0.0146], ["C", 0.0044, 0.3365, 0.0138], ["Si", 0.1671, 0.6672, 0.0564], ["Si", 0.3342, 0.9997, 0.0563], ["Si", 0.1671, 0.1675, 0.0565], ["Si", 0.3339, 0.4998, 0.0565], ["Si", 0.5009, 0.8337, 0.0565], ["Si", 0.5001, 0.3336, 0.0564], ["Si", 0.6673, 0.667, 0.0561], ["Si", 0.8333, 0.0004, 0.0559], ["Si", 0.6659, 0.1665, 0.056], ["Si", 0.834, 0.5002, 0.0562], ["Si", 0.0014, 0.8343, 0.0566], ["Si", 0.0007, 0.3338, 0.0564], ["C", 0.1667, 0.5, 0.0706], ["C", 0.3333, 0.8333, 0.0706], ["C", 0.1667, 1.0, 0.0706], ["C", 0.3333, 0.3333, 0.0706], ["C", 0.5, 0.6667, 0.0706], ["C", 0.5, 0.1667, 0.0706], ["C", 0.6667, 0.5, 0.0706], ["C", 0.8333, 0.8333, 0.0706], ["C", 0.6667, 1.0, 0.0706], ["C", 0.8333, 0.3333, 0.0706], ["C", 0.0, 0.6667, 0.0706], ["C", 0.0, 0.1667, 0.0706], ["Si", 0.1667, 0.5, 0.1131], ["Si", 0.3333, 0.8333, 0.1131], ["Si", 0.1667, 1.0, 0.1131], ["Si", 0.3333, 0.3333, 0.1131], ["Si", 0.5, 0.6667, 0.1131], ["Si", 0.5, 0.1667, 0.1131], ["Si", 0.6667, 0.5, 0.1131], ["Si", 0.8333, 0.8333, 0.1131], ["Si", 0.6667, 1.0, 0.1131], ["Si", 0.8333, 0.3333, 0.1131], ["Si", 0.0, 0.6667, 0.1131], ["Si", 0.0, 0.1667, 0.1131], ["C", 0.1667, 0.6667, 0.1273], ["C", 0.3333, 0.0, 0.1273], ["C", 0.1667, 0.1667, 0.1273], ["C", 0.3333, 0.5, 0.1273], ["C", 0.5, 0.8333, 0.1273], ["C", 0.5, 0.3333, 0.1273], ["C", 0.6667, 0.6667, 0.1273], ["C", 0.8333, 0.0, 0.1273], ["C", 0.6667, 0.1667, 0.1273], ["C", 0.8333, 0.5, 0.1273], ["C", 0.0, 0.8333, 0.1273], ["C", 0.0, 0.3333, 0.1273], ["Si", 0.1667, 0.6667, 0.1697], ["Si", 0.3333, 0.0, 0.1697], ["Si", 0.1667, 0.1667, 0.1697], ["Si", 0.3333, 0.5, 0.1697], ["Si", 0.5, 0.8333, 0.1697], ["Si", 0.5, 0.3333, 0.1697], ["Si", 0.6667, 0.6667, 0.1697], ["Si", 0.8333, 0.0, 0.1697], ["Si", 0.6667, 0.1667, 0.1697], ["Si", 0.8333, 0.5, 0.1697], ["Si", 0.0, 0.8333, 0.1697], ["Si", 0.0, 0.3333, 0.1697], ["C", 1.0, 0.5, 0.1837], ["C", 0.1667, 0.8333, 0.1837], ["C", 0.0, 0.0, 0.1837], ["C", 0.1667, 0.3333, 0.1837], ["C", 0.3333, 0.6667, 0.1837], ["C", 0.3333, 0.1667, 0.1837], ["C", 0.5, 0.5, 0.1837], ["C", 0.6667, 0.8333, 0.1837], ["C", 0.5, 1.0, 0.1837], ["C", 0.6667, 0.3333, 0.1837], ["C", 0.8333, 0.6667, 0.1837], ["C", 0.8333, 0.1667, 0.1837], ["Si", 1.0, 0.5, 0.2263], ["Si", 0.1667, 0.8333, 0.2263], ["Si", 0.0, 0.0, 0.2263], ["Si", 0.1667, 0.3333, 0.2263], ["Si", 0.3333, 0.6667, 0.2263], ["Si", 0.3333, 0.1667, 0.2263], ["Si", 0.5, 0.5, 0.2263], ["Si", 0.6667, 0.8333, 0.2263], ["Si", 0.5, 1.0, 0.2263], ["Si", 0.6667, 0.3333, 0.2263], ["Si", 0.8333, 0.6667, 0.2263], ["Si", 0.8333, 0.1667, 0.2263], ["C", 0.1667, 0.6667, 0.2405], ["C", 0.3333, 0.0, 0.2405], ["C", 0.1667, 0.1667, 0.2405], ["C", 0.3333, 0.5, 0.2405], ["C", 0.5, 0.8333, 0.2405], ["C", 0.5, 0.3333, 0.2405], ["C", 0.6667, 0.6667, 0.2405], ["C", 0.8333, 0.0, 0.2405], ["C", 0.6667, 0.1667, 0.2405], ["C", 0.8333, 0.5, 0.2405], ["C", 0.0, 0.8333, 0.2405], ["C", 0.0, 0.3333, 0.2405], ["H", 0.1667, 0.6667, 0.2645], ["H", 0.3333, 0.0, 0.2645], ["H", 0.1667, 0.1667, 0.2645], ["H", 0.3333, 0.5, 0.2645], ["H", 0.5, 0.8333, 0.2645], ["H", 0.5, 0.3333, 0.2645], ["H", 0.6667, 0.6667, 0.2645], ["H", 0.8333, 0.0, 0.2645], ["H", 0.6667, 0.1667, 0.2645], ["H", 0.8333, 0.5, 0.2645], ["H", 0.0, 0.8333, 0.2645], ["H", 0.0, 0.3333, 0.2645], ["O", 0.1844, 0.5657, 0.7725], ["Hf", 0.4031, 0.5933, 0.8676], ["O", 0.6458, 0.9767, 0.9049], ["O", 0.6636, 0.3412, 0.9631], ["O", 0.0298, 0.4377, 0.9031], ["O", 0.6778, 0.8589, 0.6539], ["Hf", 0.0419, 0.4509, 0.7359], ["O", 0.896, 0.7042, 0.7695], ["O", 0.4209, 0.7768, 0.8512], ["O", 0.0877, 0.1187, 0.8571], ["Hf", 0.3031, 0.1684, 0.8642], ["O", 0.9958, 0.5032, 0.6517], ["O", 0.4894, 0.5114, 0.6548], ["Hf", 0.9956, 0.1044, 0.8129], ["O", 0.5419, 0.6789, 0.9021], ["O", 0.9454, 0.2501, 0.8378], ["O", 0.8938, 0.0041, 0.7701], ["O", 0.568, 0.8407, 0.7673], ["O", 0.591, 0.0433, 0.7168], ["Hf", 0.9187, 0.0865, 0.6824], ["Y", 0.6698, 0.6883, 0.6821], ["O", 0.5137, 0.6121, 0.8262], ["Y", 0.2026, 0.9501, 0.8001], ["Y", 0.3928, 0.6158, 0.7513], ["Hf", 0.7312, 0.0245, 0.7466], ["O", 0.2686, 0.4289, 0.9034], ["O", 0.0752, 0.6756, 0.8197], ["Hf", 0.7477, 0.1047, 0.8688], ["O", 0.019, 0.5029, 0.9624], ["O", 0.1691, 0.8377, 0.9624], ["O", 0.7308, 0.6489, 0.7262], ["O", 0.1367, 0.9786, 0.7561], ["O", 0.3378, 0.1934, 0.7176], ["Y", 0.8226, 0.3676, 0.931], ["O", 0.2057, 0.41, 0.7257], ["O", 0.1725, 0.5154, 0.8486], ["O", 0.7929, 0.9235, 0.7117], ["O", 0.6592, 0.8298, 0.9605], ["Hf", 0.0954, 0.3207, 0.8731], ["O", 0.4789, 0.3257, 0.8906], ["O", 0.9241, 0.1613, 0.8958], ["O", 0.1335, 0.3042, 0.6532], ["O", 0.3224, 0.1505, 0.9646], ["O", 0.8975, 0.2268, 0.7167], ["Hf", 0.0199, 0.6565, 0.6809], ["Hf", 0.8703, 0.6249, 0.8114], ["O", 0.4697, 0.6759, 0.7054], ["Hf", 0.4903, 0.826, 0.9315], ["O", 0.7273, 0.1548, 0.7771], ["Hf", 0.9326, 0.866, 0.7401], ["Y", 0.2877, 0.4879, 0.6794], ["O", 0.9817, 0.8791, 0.8181], ["O", 0.0148, 0.8228, 0.7031], ["O", 0.0129, 0.0087, 0.9631], ["O", 0.8435, 0.6632, 0.6546], ["Y", 0.5849, 0.8585, 0.8168], ["O", 0.8627, 0.6888, 0.9638], ["Hf", 0.1826, 0.5169, 0.9344], ["Hf", 0.0387, 0.4492, 0.808], ["O", 0.1838, 0.3529, 0.9615], ["Y", 0.4302, 0.8526, 0.6849], ["O", 0.7746, 0.6263, 0.8502], ["Hf", 0.4468, 0.1085, 0.7357], ["Hf", 0.6772, 0.4134, 0.8696], ["O", 0.3932, 0.4282, 0.7695], ["Hf", 0.7563, 0.5002, 0.7468], ["Y", 0.6968, 0.6469, 0.9323], ["O", 0.8299, 0.1724, 0.6535], ["O", 0.057, 0.2886, 0.786], ["O", 0.313, 0.3723, 0.8496], ["O", 0.5079, 0.2847, 0.8351], ["O", 0.3288, 0.6742, 0.6515], ["O", 0.1621, 0.6163, 0.7058], ["O", 0.7642, 0.5167, 0.9072], ["O", 0.2187, 0.098, 0.9069], ["O", 0.7239, 0.2661, 0.8853], ["Hf", 0.6392, 0.2352, 0.8042], ["O", 0.5154, 0.0198, 0.6525], ["O", 0.2793, 0.9828, 0.8481], ["Y", 0.9183, 0.8607, 0.8659], ["O", 0.6225, 0.3042, 0.7292], ["O", 0.8175, 0.4129, 0.8286], ["O", 0.3139, 0.1494, 0.653], ["O", 0.7913, 0.961, 0.8412], ["Y", 0.3582, 0.3094, 0.9333], ["Y", 0.8496, 0.0318, 0.9359], ["O", 0.4409, 0.1073, 0.781], ["O", 0.1672, 0.8333, 0.654], ["O", 0.6665, 0.3434, 0.6522], ["O", 0.8866, 0.4908, 0.712], ["O", 0.9072, 0.4569, 0.7719], ["O", 0.2184, 0.1714, 0.8041], ["O", 0.302, 0.706, 0.9077], ["O", 0.3132, 0.9443, 0.7078], ["O", 0.497, 0.9709, 0.9614], ["O", 0.6139, 0.0794, 0.8333], ["Hf", 0.4415, 0.4081, 0.8106], ["O", 0.5071, 0.5005, 0.9623], ["Y", 0.2042, 0.7498, 0.8647], ["Y", 0.1954, 0.2233, 0.7513], ["Y", 0.7292, 0.2617, 0.6876], ["O", 0.8811, 0.8634, 0.9145], ["O", 0.345, 0.6678, 0.9636], ["O", 0.8374, 0.1939, 0.9628], ["O", 0.0722, 0.0973, 0.7095], ["Hf", 0.1979, 0.0267, 0.687], ["Hf", 0.0904, 0.9123, 0.931], ["O", 0.6529, 0.4513, 0.7898], ["O", 0.072, 0.8049, 0.8927], ["O", 0.0051, 0.0004, 0.6536]]}, "structure_after_r2scan": {"lattice_angstrom": [[9.228, 5.328, 0.0], [-9.228, 5.328, 0.0], [0.0, 0.0, 44.508]], "sites_fractional": [["Si", 0.9989, 0.4994, 0.6149], ["Si", 0.1656, 0.8325, 0.6161], ["Si", 0.0016, 0.0003, 0.615], ["Si", 0.1598, 0.3264, 0.6149], ["Si", 0.331, 0.6672, 0.6145], ["Si", 0.3307, 0.1651, 0.6163], ["Si", 0.4925, 0.4985, 0.6173], ["Si", 0.6708, 0.8386, 0.6169], ["Si", 0.502, 0.0033, 0.617], ["Si", 0.6661, 0.3366, 0.6163], ["Si", 0.8315, 0.6637, 0.6165], ["Si", 0.8319, 0.1682, 0.6152], ["C", 0.1653, 0.6676, 0.6011], ["C", 0.3334, 0.9991, 0.6026], ["C", 0.166, 0.1645, 0.6008], ["C", 0.3286, 0.498, 0.6017], ["C", 0.5022, 0.8356, 0.6028], ["C", 0.4972, 0.334, 0.6028], ["C", 0.6645, 0.6667, 0.6037], ["C", 0.835, 0.002, 0.6018], ["C", 0.6656, 0.1684, 0.6019], ["C", 0.8326, 0.5005, 0.6013], ["C", 0.9983, 0.8317, 0.6023], ["C", 0.9972, 0.3327, 0.6011], ["Si", 0.1662, 0.667, 0.559], ["Si", 0.3334, 0.9996, 0.5597], ["Si", 0.1667, 0.1662, 0.5589], ["Si", 0.3324, 0.4992, 0.5593], ["Si", 0.5009, 0.8341, 0.5596], ["Si", 0.4992, 0.3335, 0.5598], ["Si", 0.6661, 0.6665, 0.56], ["Si", 0.8336, 0.0003, 0.5592], ["Si", 0.6663, 0.167, 0.5594], ["Si", 0.8331, 0.5001, 0.5592], ["Si", 0.9997, 0.8327, 0.5594], ["Si", 0.9992, 0.3332, 0.559], ["C", 0.1667, 0.5, 0.5451], ["C", 0.3333, 0.8333, 0.5451], ["C", 0.1667, 1.0, 0.5451], ["C", 0.3333, 0.3333, 0.5451], ["C", 0.5, 0.6667, 0.5451], ["C", 0.5, 0.1667, 0.5451], ["C", 0.6667, 0.5, 0.5451], ["C", 0.8333, 0.8333, 0.5451], ["C", 0.6667, 1.0, 0.5451], ["C", 0.8333, 0.3333, 0.5451], ["C", 0.0, 0.6667, 0.5451], ["C", 0.0, 0.1667, 0.5451], ["Si", 0.1667, 0.5, 0.5026], ["Si", 0.3333, 0.8333, 0.5026], ["Si", 0.1667, 1.0, 0.5026], ["Si", 0.3333, 0.3333, 0.5026], ["Si", 0.5, 0.6667, 0.5026], ["Si", 0.5, 0.1667, 0.5026], ["Si", 0.6667, 0.5, 0.5026], ["Si", 0.8333, 0.8333, 0.5026], ["Si", 0.6667, 1.0, 0.5026], ["Si", 0.8333, 0.3333, 0.5026], ["Si", 0.0, 0.6667, 0.5026], ["Si", 0.0, 0.1667, 0.5026], ["C", 0.1667, 0.6667, 0.4884], ["C", 0.3333, 0.0, 0.4884], ["C", 0.1667, 0.1667, 0.4884], ["C", 0.3333, 0.5, 0.4884], ["C", 0.5, 0.8333, 0.4884], ["C", 0.5, 0.3333, 0.4884], ["C", 0.6667, 0.6667, 0.4884], ["C", 0.8333, 0.0, 0.4884], ["C", 0.6667, 0.1667, 0.4884], ["C", 0.8333, 0.5, 0.4884], ["C", 0.0, 0.8333, 0.4884], ["C", 0.0, 0.3333, 0.4884], ["Si", 0.1667, 0.6667, 0.446], ["Si", 0.3333, 0.0, 0.446], ["Si", 0.1667, 0.1667, 0.446], ["Si", 0.3333, 0.5, 0.446], ["Si", 0.5, 0.8333, 0.446], ["Si", 0.5, 0.3333, 0.446], ["Si", 0.6667, 0.6667, 0.446], ["Si", 0.8333, 0.0, 0.446], ["Si", 0.6667, 0.1667, 0.446], ["Si", 0.8333, 0.5, 0.446], ["Si", 0.0, 0.8333, 0.446], ["Si", 0.0, 0.3333, 0.446], ["C", 1.0, 0.5, 0.432], ["C", 0.1667, 0.8333, 0.432], ["C", 0.0, 0.0, 0.432], ["C", 0.1667, 0.3333, 0.432], ["C", 0.3333, 0.6667, 0.432], ["C", 0.3333, 0.1667, 0.432], ["C", 0.5, 0.5, 0.432], ["C", 0.6667, 0.8333, 0.432], ["C", 0.5, 1.0, 0.432], ["C", 0.6667, 0.3333, 0.432], ["C", 0.8333, 0.6667, 0.432], ["C", 0.8333, 0.1667, 0.432], ["Si", 1.0, 0.5, 0.3894], ["Si", 0.1667, 0.8333, 0.3894], ["Si", 0.0, 0.0, 0.3894], ["Si", 0.1667, 0.3333, 0.3894], ["Si", 0.3333, 0.6667, 0.3894], ["Si", 0.3333, 0.1667, 0.3894], ["Si", 0.5, 0.5, 0.3894], ["Si", 0.6667, 0.8333, 0.3894], ["Si", 0.5, 1.0, 0.3894], ["Si", 0.6667, 0.3333, 0.3894], ["Si", 0.8333, 0.6667, 0.3894], ["Si", 0.8333, 0.1667, 0.3894], ["C", 0.1667, 0.6667, 0.3753], ["C", 0.3333, 0.0, 0.3753], ["C", 0.1667, 0.1667, 0.3753], ["C", 0.3333, 0.5, 0.3753], ["C", 0.5, 0.8333, 0.3753], ["C", 0.5, 0.3333, 0.3753], ["C", 0.6667, 0.6667, 0.3753], ["C", 0.8333, 0.0, 0.3753], ["C", 0.6667, 0.1667, 0.3753], ["C", 0.8333, 0.5, 0.3753], ["C", 0.0, 0.8333, 0.3753], ["C", 0.0, 0.3333, 0.3753], ["H", 0.1667, 0.6667, 0.3512], ["H", 0.3333, 0.0, 0.3512], ["H", 0.1667, 0.1667, 0.3512], ["H", 0.3333, 0.5, 0.3512], ["H", 0.5, 0.8333, 0.3512], ["H", 0.5, 0.3333, 0.3512], ["H", 0.6667, 0.6667, 0.3512], ["H", 0.8333, 0.0, 0.3512], ["H", 0.6667, 0.1667, 0.3512], ["H", 0.8333, 0.5, 0.3512], ["H", 0.0, 0.8333, 0.3512], ["H", 0.0, 0.3333, 0.3512], ["Si", 0.0013, 0.4998, 0.9999], ["Si", 0.1692, 0.8336, 0.9995], ["Si", 0.0043, 0.0016, 0.0002], ["Si", 0.1684, 0.3337, 0.9998], ["Si", 0.3345, 0.6644, 0.0016], ["Si", 0.3339, 0.1621, 0.0012], ["Si", 0.5, 0.4966, 0.9998], ["Si", 0.6633, 0.8286, 0.9994], ["Si", 0.4986, 0.9951, 0.9984], ["Si", 0.6645, 0.3349, 0.9992], ["Si", 0.8424, 0.6716, 0.9995], ["Si", 0.8322, 0.172, 0.9994], ["C", 0.1675, 0.6661, 0.0138], ["C", 0.3354, 0.9965, 0.0142], ["C", 0.1676, 0.1677, 0.0142], ["C", 0.3347, 0.4986, 0.0144], ["C", 0.5009, 0.8315, 0.0142], ["C", 0.4993, 0.3322, 0.0146], ["C", 0.6692, 0.6657, 0.0129], ["C", 0.8324, 0.0001, 0.0118], ["C", 0.6638, 0.1657, 0.013], ["C", 0.8354, 0.501, 0.0134], ["C", 0.0045, 0.8365, 0.0145], ["C", 0.0013, 0.3335, 0.0138], ["Si", 0.1665, 0.6666, 0.0565], ["Si", 0.334, 0.9991, 0.0564], ["Si", 0.1667, 0.167, 0.0565], ["Si", 0.3335, 0.4993, 0.0567], ["Si", 0.5003, 0.8332, 0.0566], ["Si", 0.5, 0.3332, 0.0566], ["Si", 0.667, 0.6663, 0.0561], ["Si", 0.8328, 0.9999, 0.0558], ["Si", 0.6655, 0.1663, 0.0559], ["Si", 0.8337, 0.5002, 0.0561], ["Si", 0.0011, 0.834, 0.0566], ["Si", 0.0002, 0.3333, 0.0564], ["C", 0.1667, 0.5, 0.0706], ["C", 0.3333, 0.8333, 0.0706], ["C", 0.1667, 1.0, 0.0706], ["C", 0.3333, 0.3333, 0.0706], ["C", 0.5, 0.6667, 0.0706], ["C", 0.5, 0.1667, 0.0706], ["C", 0.6667, 0.5, 0.0706], ["C", 0.8333, 0.8333, 0.0706], ["C", 0.6667, 1.0, 0.0706], ["C", 0.8333, 0.3333, 0.0706], ["C", 0.0, 0.6667, 0.0706], ["C", 0.0, 0.1667, 0.0706], ["Si", 0.1667, 0.5, 0.1131], ["Si", 0.3333, 0.8333, 0.1131], ["Si", 0.1667, 1.0, 0.1131], ["Si", 0.3333, 0.3333, 0.1131], ["Si", 0.5, 0.6667, 0.1131], ["Si", 0.5, 0.1667, 0.1131], ["Si", 0.6667, 0.5, 0.1131], ["Si", 0.8333, 0.8333, 0.1131], ["Si", 0.6667, 1.0, 0.1131], ["Si", 0.8333, 0.3333, 0.1131], ["Si", 0.0, 0.6667, 0.1131], ["Si", 0.0, 0.1667, 0.1131], ["C", 0.1667, 0.6667, 0.1273], ["C", 0.3333, 0.0, 0.1273], ["C", 0.1667, 0.1667, 0.1273], ["C", 0.3333, 0.5, 0.1273], ["C", 0.5, 0.8333, 0.1273], ["C", 0.5, 0.3333, 0.1273], ["C", 0.6667, 0.6667, 0.1273], ["C", 0.8333, 0.0, 0.1273], ["C", 0.6667, 0.1667, 0.1273], ["C", 0.8333, 0.5, 0.1273], ["C", 0.0, 0.8333, 0.1273], ["C", 0.0, 0.3333, 0.1273], ["Si", 0.1667, 0.6667, 0.1697], ["Si", 0.3333, 0.0, 0.1697], ["Si", 0.1667, 0.1667, 0.1697], ["Si", 0.3333, 0.5, 0.1697], ["Si", 0.5, 0.8333, 0.1697], ["Si", 0.5, 0.3333, 0.1697], ["Si", 0.6667, 0.6667, 0.1697], ["Si", 0.8333, 0.0, 0.1697], ["Si", 0.6667, 0.1667, 0.1697], ["Si", 0.8333, 0.5, 0.1697], ["Si", 0.0, 0.8333, 0.1697], ["Si", 0.0, 0.3333, 0.1697], ["C", 1.0, 0.5, 0.1837], ["C", 0.1667, 0.8333, 0.1837], ["C", 0.0, 0.0, 0.1837], ["C", 0.1667, 0.3333, 0.1837], ["C", 0.3333, 0.6667, 0.1837], ["C", 0.3333, 0.1667, 0.1837], ["C", 0.5, 0.5, 0.1837], ["C", 0.6667, 0.8333, 0.1837], ["C", 0.5, 1.0, 0.1837], ["C", 0.6667, 0.3333, 0.1837], ["C", 0.8333, 0.6667, 0.1837], ["C", 0.8333, 0.1667, 0.1837], ["Si", 1.0, 0.5, 0.2263], ["Si", 0.1667, 0.8333, 0.2263], ["Si", 0.0, 0.0, 0.2263], ["Si", 0.1667, 0.3333, 0.2263], ["Si", 0.3333, 0.6667, 0.2263], ["Si", 0.3333, 0.1667, 0.2263], ["Si", 0.5, 0.5, 0.2263], ["Si", 0.6667, 0.8333, 0.2263], ["Si", 0.5, 1.0, 0.2263], ["Si", 0.6667, 0.3333, 0.2263], ["Si", 0.8333, 0.6667, 0.2263], ["Si", 0.8333, 0.1667, 0.2263], ["C", 0.1667, 0.6667, 0.2405], ["C", 0.3333, 0.0, 0.2405], ["C", 0.1667, 0.1667, 0.2405], ["C", 0.3333, 0.5, 0.2405], ["C", 0.5, 0.8333, 0.2405], ["C", 0.5, 0.3333, 0.2405], ["C", 0.6667, 0.6667, 0.2405], ["C", 0.8333, 0.0, 0.2405], ["C", 0.6667, 0.1667, 0.2405], ["C", 0.8333, 0.5, 0.2405], ["C", 0.0, 0.8333, 0.2405], ["C", 0.0, 0.3333, 0.2405], ["H", 0.1667, 0.6667, 0.2645], ["H", 0.3333, 0.0, 0.2645], ["H", 0.1667, 0.1667, 0.2645], ["H", 0.3333, 0.5, 0.2645], ["H", 0.5, 0.8333, 0.2645], ["H", 0.5, 0.3333, 0.2645], ["H", 0.6667, 0.6667, 0.2645], ["H", 0.8333, 0.0, 0.2645], ["H", 0.6667, 0.1667, 0.2645], ["H", 0.8333, 0.5, 0.2645], ["H", 0.0, 0.8333, 0.2645], ["H", 0.0, 0.3333, 0.2645], ["O", 0.2264, 0.6112, 0.77], ["Hf", 0.3879, 0.5733, 0.869], ["O", 0.6308, 0.9612, 0.9054], ["O", 0.6641, 0.3464, 0.9631], ["O", 0.0186, 0.4268, 0.904], ["O", 0.6948, 0.8581, 0.6547], ["Hf", 0.0748, 0.5152, 0.7403], ["O", 0.8602, 0.6885, 0.7664], ["O", 0.4049, 0.7557, 0.8524], ["O", 0.0701, 0.0977, 0.8592], ["Hf", 0.2855, 0.1489, 0.8666], ["O", 0.0026, 0.507, 0.6516], ["O", 0.4775, 0.5063, 0.6542], ["Hf", 0.986, 0.0898, 0.8146], ["O", 0.5297, 0.6597, 0.9028], ["O", 0.9266, 0.2315, 0.8402], ["O", 0.909, 0.0233, 0.7686], ["O", 0.5822, 0.8238, 0.7704], ["O", 0.537, 0.9982, 0.723], ["Hf", 0.8695, 0.0357, 0.6811], ["Y", 0.6474, 0.6652, 0.6836], ["O", 0.4906, 0.583, 0.8275], ["Y", 0.1914, 0.9339, 0.8015], ["Y", 0.4263, 0.6116, 0.7511], ["Hf", 0.7127, 0.0136, 0.7462], ["O", 0.2535, 0.4134, 0.9046], ["O", 0.0578, 0.666, 0.8216], ["Hf", 0.7311, 0.0855, 0.8694], ["O", 0.009, 0.4958, 0.9624], ["O", 0.1662, 0.8325, 0.9627], ["O", 0.6391, 0.5761, 0.7275], ["O", 0.1416, 0.9744, 0.7558], ["O", 0.3107, 0.197, 0.7174], ["Y", 0.8107, 0.3505, 0.9304], ["O", 0.1635, 0.4012, 0.7257], ["O", 0.1543, 0.4989, 0.8504], ["O", 0.7657, 0.8802, 0.7153], ["O", 0.6499, 0.8188, 0.9609], ["Hf", 0.0794, 0.3039, 0.8753], ["O", 0.4661, 0.3138, 0.8911], ["O", 0.9065, 0.1495, 0.8975], ["O", 0.1437, 0.3079, 0.6511], ["O", 0.3269, 0.1489, 0.9654], ["O", 0.8238, 0.1533, 0.7114], ["Hf", 0.9972, 0.65, 0.6798], ["Hf", 0.8542, 0.6018, 0.8078], ["O", 0.4501, 0.6674, 0.7045], ["Hf", 0.4795, 0.8146, 0.933], ["O", 0.7247, 0.1545, 0.7768], ["Hf", 0.9343, 0.8706, 0.7413], ["Y", 0.2641, 0.4807, 0.6796], ["O", 0.9702, 0.8768, 0.816], ["O", 0.9906, 0.8142, 0.7031], ["O", 0.0081, 0.0041, 0.9628], ["O", 0.833, 0.658, 0.6541], ["Y", 0.5713, 0.8313, 0.8188], ["O", 0.8641, 0.6936, 0.9631], ["Hf", 0.1718, 0.5073, 0.9355], ["Hf", 0.0112, 0.4254, 0.8136], ["O", 0.1779, 0.3464, 0.9623], ["Y", 0.3876, 0.8325, 0.687], ["O", 0.7623, 0.6077, 0.8469], ["Hf", 0.4071, 0.0967, 0.7364], ["Hf", 0.6634, 0.3992, 0.8691], ["O", 0.3689, 0.4016, 0.77], ["Hf", 0.7255, 0.4719, 0.7444], ["Y", 0.686, 0.6301, 0.9326], ["O", 0.8266, 0.162, 0.6525], ["O", 0.0618, 0.2962, 0.7909], ["O", 0.2883, 0.3486, 0.8514], ["O", 0.49, 0.2663, 0.8357], ["O", 0.3256, 0.6694, 0.651], ["O", 0.1664, 0.6458, 0.7046], ["O", 0.7558, 0.5057, 0.9059], ["O", 0.205, 0.0796, 0.9087], ["O", 0.7075, 0.2501, 0.8845], ["Hf", 0.6168, 0.2085, 0.8046], ["O", 0.5128, 0.0108, 0.6543], ["O", 0.2609, 0.9647, 0.8495], ["Y", 0.9064, 0.8358, 0.8654], ["O", 0.5993, 0.2745, 0.7265], ["O", 0.8018, 0.391, 0.8285], ["O", 0.3148, 0.1513, 0.6527], ["O", 0.7795, 0.943, 0.8426], ["Y", 0.3476, 0.2989, 0.9343], ["Y", 0.8365, 0.016, 0.9367], ["O", 0.4232, 0.0858, 0.7821], ["O", 0.1575, 0.8275, 0.654], ["O", 0.6715, 0.3434, 0.6525], ["O", 0.8877, 0.5042, 0.715], ["O", 0.9234, 0.4768, 0.7754], ["O", 0.2061, 0.1577, 0.8058], ["O", 0.2921, 0.6925, 0.9085], ["O", 0.2901, 0.9526, 0.7051], ["O", 0.4933, 0.9661, 0.9617], ["O", 0.5983, 0.0541, 0.8332], ["Hf", 0.407, 0.3746, 0.8116], ["O", 0.4983, 0.4923, 0.9627], ["Y", 0.1913, 0.7329, 0.866], ["Y", 0.1599, 0.2177, 0.7508], ["Y", 0.6754, 0.203, 0.6841], ["O", 0.8647, 0.8488, 0.9134], ["O", 0.3358, 0.6587, 0.9642], ["O", 0.8314, 0.1859, 0.9625], ["O", 0.0385, 0.0798, 0.7093], ["Hf", 0.1787, 0.0342, 0.6847], ["Hf", 0.0685, 0.8886, 0.9322], ["O", 0.639, 0.4196, 0.788], ["O", 0.0559, 0.7841, 0.8937], ["O", 0.0051, 0.0012, 0.6526]]}, "definitions": "The barrier for holes is the channel's valence edge less the insulator's, and that for electrons is the insulator's conduction edge less the channel's. By our own rule, the glass's valence edge passes over one filled level for every 20 anions, which in oxides usually puts it 0.2 to 0.7 eV under the highest, and with nitrogen can put it further. Its conduction edge passes over up to as many empty levels that are spread over fewer than ten atoms.", "run_times": ["r²SCAN and HSE06 on the channel's crystal (8 atoms): 8 s on 16 vCPUs (Intel Xeon).", "melt, quench and vibrations of the glass with PET-MAD, 6 runs (98 atoms): 840 to 2,574 s each on 4 vCPUs (AMD EPYC, Intel Xeon).", "r²SCAN relaxation of the glass in the DFT code, 6 runs (98 atoms): 110 to 1,325 s each on 16 vCPUs (AMD EPYC, Intel Xeon).", "levels of the glass in the DFT code, once with HSE06 and twice with dielectric-dependent PBE0, 6 runs (98 atoms): 412 to 1,794 s each on 16 vCPUs (AMD EPYC, Intel Xeon).", "melt and quench of the insulator on the channel with PET-MAD, 10 runs (278 atoms): 1,078 to 1,983 s each on 16 vCPUs (AMD EPYC).", "r²SCAN relaxation of the stack in the DFT code, 10 runs (374 atoms): 321 to 508 s each on 16 vCPUs (Intel Xeon)."]}